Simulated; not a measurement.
{"formula": "Cs2OsCl2F4", "space_group": "Fmmm", "property": "magnetic ground state among collinear orders", "method": {"name": "r²SCAN+rVV10", "program": "dft", "known_error": "On insulators without a U in our tests, it told rightly whether a magnet has a net moment or is an antiferromagnet in 124 of 135, missed measured ordered moments by 0.4 μB on average, and gave an order to 9 of 22 that really have none. Its competing phases and elements may have used any of our builds. Put on one zero, their energies agreed within 0.13 meV per atom in nine of ten, but about one magnetic run in fifty ended in another state."}, "notes": ["The moments are spins alone, and a site's is that within a sphere whose radius is about 0.4 of its atom's shortest bond. That holds only a third to three quarters of a 4d or 5d ion's spin.", "A label such as F2 counts that element's sites, in the structure's order.", "The values with spin–orbit coupling rest on a further run, with no atom moved and the spins started along c. All the others leave it out.", "Without a U, the gap in r²SCAN+rVV10 of a compound with moments on an open d shell can be several times too narrow.", "The magnetic orders were compared without spin–orbit coupling, which is strong on Os, and can change which is lowest."], "caution": "Some of these results are doubtful; see the notes after them.", "values": {"magnetic_order": "antiferromagnetic", "kind_of_order_is_decided_in_this_method": true, "net_moment_μB_per_formula_unit": 0.0, "site_moments_μB": {"Os": [0.97, -0.97], "F2": [0.04, -0.04], "F1": [0.11, -0.11]}, "with_spin_orbit": {"sizes_of_spin_moments_μB": {"Os": 0.91}}, "without_it_on_the_same_k_points": {"sizes_of_spin_moments_μB": {"Os": 0.97}}, "list_of_orders_from_another_structure_or_filling": [{"order": "spins opposed in half of the Os–Os pairs at 6.40 Å and half at 6.94 Å", "energy_meV_per_magnetic_atom": -119}, {"order": "spins opposed in half of the Os–Os pairs at 6.40 Å and 3/4 at 6.94 Å", "energy_meV_per_magnetic_atom": -119}, {"order": "the ground state's order (spins opposed in half of the Os–Os pairs at 6.40 Å and all at 6.94 Å)", "energy_meV_per_magnetic_atom": -82}, {"order": "parallel spins", "energy_meV_per_magnetic_atom": 0}, {"order": "spins opposed in all of the Os–Os pairs at 6.40 Å and none at 6.94 Å", "energy_meV_per_magnetic_atom": 29}]}, "structure": {"cell": {"a": 8.265, "b": 9.498, "c": 10.163}, "sites": [["Cs", "8f", 0.25, 0.25, 0.25], ["Os", "4a", 0, 0, 0], ["Cl", "8g", 0.2833, 0, 0], ["F", "8h", 0, 0.2015, 0], ["F", "8i", 0, 0, 0.1949]], "relaxed_in": "r²SCAN+rVV10", "starting_structure": "a calculated one from the Alexandria database"}, "ground_state": {"method": "r²SCAN+rVV10", "program": "dft", "energy_above_hull_meV_per_atom": 9}, "notes_on_the_results": {"notes": ["By their coarse meshes of k-points, the list's energies can be several meV off.", "The crystal's relaxation began in space group I4/mmm with 9 atoms in the primitive cell, and didn't keep that symmetry.", "Spins are opposed in all of the Os–Os pairs at 6.30 Å and in none at 6.55 Å. The spins form alternating (010) layers, 4.7 Å apart. In the usual tetragonal axes of the undistorted crystal, they are (110) layers. With its spins parallel, the net moment is 2.00 μB per formula unit, which counts the spin outside the spheres too.", "This is the lowest state found from 12 collinear starts. The list's distances and energies, per Os, are from rougher runs with fewer k-points, on the structure to which parallel spins first relaxed. With the two compared states relaxed and with the full k-points, this state lies 2.4 meV per Os below parallel spins. The order that is lowest in the list ends 8.5 meV per Os above this one. The list leaves out the state without moments, which lies at +759. In the list, the states at 0 and +29 are metals.", "Parallel spins gain 139 meV per Os on leaving the crystal's symmetry, under which the electrons share a degenerate level's orbitals equally. That comes from filling some of those orbitals rather than others, together with the distortion, and mostly from the filling if the atoms hardly move. The comparison of the orders allows for it.", "The list is from before parallel spins gained 139 meV per Os, so its differences hold much of that gain, and aren't couplings of the spins.", "By the formula's charges, its Os has four 5d electrons, and in an octahedron spin–orbit coupling usually leaves such an ion with no moment (J = 0). So the real crystal may well have no moments on Os, and no order of them. In our tests K₂OsBr₆ and Ba₂YIrO₆ kept their moments even with the coupling, though both are really non-magnetic (Warzanowski et al., doi:10.1103/PhysRevB.108.125120, 2023; and Hammerath et al., arXiv:1707.06027, 2017)."]}}